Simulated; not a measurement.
{"property": "energy of a planar fault", "host": "Zn", "host_structure": "hcp", "fault": "I3 (T2) stacking fault on (0 0 0 1)", "series": ["The I3 (T2) stacking fault on (0 0 0 1) in hcp crystals", "Planar faults in hcp Zn"], "definition": "The energy is the excess over the perfect crystal, for each unit of the fault's area.", "method": "r²SCAN, with plane waves and PAW, in a periodic cell of 12 atoms with no vacuum, and one fault in its 30 Å. The stacking defines the structure, so none was searched for. The atoms and the cell relaxed along the normal, keeping the threefold symmetry. The plane waves faded out smoothly about a cutoff of 360 eV, with Gaussian smearing of 0.2 eV, and energies are taken to zero width. The k-mesh was 43×43×4, shifted off Γ. The DFT code's search for lower electronic states ran on each final structure, and included magnetic ones. PBEsol, RPBE and LDA repeated it as single points on r²SCAN's structures, at 300, 300 and 300 eV. The structures were scaled by 0.995 for PBEsol, 1.032 for RPBE and 0.981 for LDA, which brings the pure host to that functional's own volume. There is no spin–orbit coupling, and no vibration or temperature. Neighbours are listed out to 3.18 Å, or to 1.22 times the nearest one's distance if that is more.", "known_errors": "Against measured intrinsic faults in eight fcc metals, three of them from compilations, the median error was 7% (11 mJ/m²) in r²SCAN, 9% in PBEsol and 21% in RPBE. Other stackings weren't checked, nor any hcp metal but Co. Cells half as long again moved 14 faults' energies by 1.2 mJ/m² (0.5%) on average, and at most by 9 (2.5%). A metal's expansion is an estimate, corrected by its leftover stress and a guessed stiffness, and can differ by 0.05 Å from its relaxed structure's.", "fault_energy_mJ_per_m2": {"r2SCAN": 104, "PBEsol": 109, "RPBE": 76.9, "LDA": 112}, "agreement": "The methods agree on the sign. They span 35.1, or 35% of their mean size.", "at_the_fault_r2SCAN": {"energy_for_each_cell_of_the_plane_meV": 38.1, "area_of_that_cell_ang2": 5.87, "expansion_along_the_normal_ang": 0.13, "before_relaxing_mJ_per_m2": 107, "layers_by_cubic_or_hexagonal_stacking": "hhhhhchchhhh", "nearest_inequivalent_atoms": [{"element": "Zn", "height_ang": -5.0, "stacking": "hexagonal", "neighbours_ang": "6 Zn at 2.604, 3 Zn at 2.886, 3 Zn at 2.917", "bader_charge_e": 0.0}, {"element": "Zn", "height_ang": -2.5, "stacking": "cubic", "neighbours_ang": "6 Zn at 2.604, 6 Zn at 2.916", "bader_charge_e": 0.0}, {"element": "Zn", "height_ang": 0.0, "stacking": "hexagonal", "neighbours_ang": "6 Zn at 2.604, 6 Zn at 2.916", "bader_charge_e": 0.0}]}, "perfect_crystal_r2SCAN": {"space_group": "P6_3/mmc (194)", "unstrained_cell_to_which_the_indices_refer": {"a_ang": 2.604, "b_ang": 2.604, "c_ang": 4.93, "alpha": 90.0, "beta": 90.0, "gamma": 120.0}, "bulk_modulus_at_fixed_shape_and_sites_GPa": 91, "atoms": [{"element": "Zn", "neighbours_ang": "6 Zn at 2.604, 6 Zn at 2.887", "bader_charge_e": 0.0}]}, "structure_r2SCAN": {"space_group": "P-6m2 (187)", "cell_ang": [[2.604, 0.0, 0.0], [1.302, 2.255, 0.0], [0.0, 0.0, 29.71]], "atoms_ang": ["Zn 0.000 0.000 -0.060", "Zn 1.302 0.752 2.405", "Zn 0.000 0.000 4.869", "Zn 1.302 0.752 7.333", "Zn 0.000 0.000 9.797", "Zn 1.302 0.752 12.297", "Zn 2.604 1.504 14.795", "Zn 1.302 0.752 17.293", "Zn 0.000 0.000 19.792", "Zn 1.302 0.752 22.256", "Zn 0.000 0.000 24.720", "Zn 1.302 0.752 27.184"]}, "run_times": ["r²SCAN relaxation of the perfect crystal, in the DFT code (2 atoms): 13 s on 8 vCPUs (AMD EPYC).", "r²SCAN relaxation of a fault, with single points of it and of the perfect crystal, in the DFT code (12 atoms): 237 s on 16 vCPUs (AMD EPYC 9755).", "PBEsol search for the perfect crystal's volume, in the DFT code (2 atoms): 23 s on 8 vCPUs (Intel Xeon).", "PBEsol single points on r²SCAN's structures, in the DFT code (12 atoms): 60 s on 16 vCPUs (AMD EPYC 9755).", "RPBE search for the perfect crystal's volume, in the DFT code (2 atoms): 33 s on 8 vCPUs (Intel Xeon).", "RPBE single points on r²SCAN's structures, in the DFT code (12 atoms): 77 s on 16 vCPUs (AMD EPYC 9755).", "LDA search for the perfect crystal's volume, in the DFT code (2 atoms): 23 s on 8 vCPUs (Intel Xeon).", "LDA single points on r²SCAN's structures, in the DFT code (12 atoms): 54 s on 16 vCPUs (Intel Xeon 6975P-C)."]}